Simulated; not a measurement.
{"formula": "Cs2RbGaSb2", "space_group": "Ibam", "property": "Bader charges", "method": {"name": "r²SCAN+rVV10, with Bader's analysis of the density", "program": "our DFT code", "known_error": "In our tests on over 100 crystals, our DFT code's and VASP's mean charges of an element differed by 0.01 e in the median, and by about 0.3 e at most, in perchlorates, where our DFT code's match a calculation with all the electrons."}, "notes": ["A Bader charge is not an oxidation state: in a salt it's usually smaller, and in an alloy it also counts how the atoms share the space.", "Our own script averages the atoms' charges, and gives any maximum of the density on a bond between two like atoms of a non-metal or metalloid to those atoms.", "The values leave out spin–orbit coupling.", "The remaining notes are on the crystal's structure and ground state.", "Without spin–orbit coupling, a narrow gap in r²SCAN+rVV10 of a compound of Sb, Te, Hg or Tl can be too wide as well as too narrow."], "structure": {"cell": {"a": 8.478, "b": 16.101, "c": 7.387}, "sites": [["Cs", "8j", 0.2292, 0.3301, 0], ["Rb", "4a", 0, 0, 0.25], ["Ga", "4b", 0.5, 0, 0.25], ["Sb", "8j", 0.1755, 0.5878, 0]], "relaxed_in": "r²SCAN+rVV10", "starting_structure": "a calculated one from the Alexandria database"}, "values": {"mean_charges_e": {"Cs": 0.69, "Rb": 0.69, "Ga": 0.27, "Sb": -1.18}, "mean_basin_volumes_Å3": {"Cs": 44.4, "Rb": 30.0, "Ga": 20.5, "Sb": 54.1}}, "ground_state": {"method": "r²SCAN+rVV10", "program": "our DFT code", "energy_above_hull_meV_per_atom": 16, "magnetic_order": "none"}, "run_times": {"this_property": ["Our DFT code, r²SCAN+rVV10 single point with Bader charges (12 atoms, 75 k-points): 58 s on 4 vCPUs (Intel Xeon)."]}}